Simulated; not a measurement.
{"material": "amorphous La₁O₁.₂₉N₀.₁₄ on monolayer MoS₂", "family": "amorphous insulators on monolayer channels", "design": {"channel": "MoS2", "host": "La", "guest": null, "share": 0.2, "nitrogen": 0.1}, "what": "one periodic stack of partly crystallised La₁O₁.₂₉N₀.₁₄ and monolayer MoS₂, with two interfaces", "formula": "La40Mo12H8N6O55S24", "method": "A stack is periodic, with one perfect trigonal prismatic sheet of 12 formula units between the two faces of a film of the insulator. The film was melted and quenched alone by the learned potential PET-MAD, with every mass set to 25 u, and four hydrogens on each face, which extra anions balance (two H₂O in an oxide). Restraints kept it within 21 Å, the anions apart, and each hydrogen on an anion near its face. That potential, with D3's dispersion, laid the sheet on the film and set the stack's height. Then r²SCAN+rVV10 relaxed its atoms for up to about eight steps at Γ, and r²SCAN at one other k-point lined up the sheet and the film's middle by the potentials at their atoms. The insulator's edges are medians over 6 cells of the glass alone, which PET-MAD quenched and r²SCAN relaxed. They are from PBE0 with 1/ε∞ of exact exchange, in one snapshot of PET-MAD's zero-point and 300 K vibrations. The sheet is cut from the 2H crystal, as r²SCAN+rVV10 relaxes that. Its edges are the free sheet's in HSE06, each moved as spin–orbit coupling moves r²SCAN's. The code is our DFT code, but for the crystal, the spin–orbit shifts and the glass's ε∞, which are VASP's.", "check_against_measurements": {"summary": "This method failed its check, against 20 barriers for holes by photoemission on MoS₂ and WS₂ of one or more layers. A change of insulator was 1.31 eV off (root mean square), where 0.5 was allowed and predicting no change gives 1.28. The values were 1.0 eV off, and the worst, one each of TiO₂ and ZnO, 2.5 eV. Three changes of channel on silica were 0.95 eV off, against 0.57. Six conduction edges by internal photoemission were from 0.4 eV too low to 1.4 eV too high. These figures are from before hydrogen was tethered to the anions in the melt. The channel's gap, which the barrier for electrons subtracts, is unchecked, as are the density, the permittivity and the bonds.", "properties": {}}, "caveats": ["The barriers rest on the dipoles of the film's faces, which the potential and the assumed amount of hydrogen set, and the standard errors leave that out. The potential feels no long-range field, and nothing keeps a film unpolarised. So a stack's barriers are for the film's middle, between faces whose own can differ by 2 eV. An insulator that is grown on a sheet may meet it quite differently, and its screening of the sheet's gap isn't included.", "A stack has a gap if r²SCAN gives it over 0.3 eV at its one k-point. The others are averaged in, and the mean is unsound if they are the majority.", "By our own rule, a cell is partly crystallised if its cations' strongest Bragg peak is over half a perfect crystal's. Glassy ones have 0.15 to 0.4 of it, and some lie between.", "The hybrid's gaps of these glasses can miss those of real films by about 2 eV either way. Silica's is 9.9 eV against a measured 8.9 (Afanas'ev and Stesmans, 2000).", "The quick quench leaves defects in some films, such as molecules of water, or silicon with under four anions."], "this_stack": {"electron_barrier_ev": null, "hole_barrier_ev": null, "r2scan_gap_at_one_k_point_ev": 0.051}, "mean_of_all_stacks": {"electron_barrier_ev": null, "hole_barrier_ev": null, "percent_with_a_gap": 0.0}, "partly_crystallised": true, "strongest_bragg_peak_of_the_cations": 0.549, "closest_pair_across_without_hydrogen": {"atoms": "S–N", "angstrom": 2.93}, "hydrogens_on_no_anion": 0, "oxygens_with_two_or_more_hydrogens": 0, "quench_ps": 15.0, "structure_from_learned_potential": {"lattice_angstrom": [[11.0, 0.0, 0.0], [-5.5, 9.526, 0.0], [0.0, 0.0, 25.795]], "sites_fractional": [["Mo", 0.151, 0.6528, 0.0614], ["S", 0.8176, 0.3205, 0.9996], ["S", 0.817, 0.3201, 0.1205], ["Mo", 0.3176, 0.9861, 0.0602], ["S", 0.9868, 0.6532, 1.0], ["S", 0.9841, 0.6546, 0.1207], ["Mo", 0.1501, 0.153, 0.0584], ["S", 0.8176, 0.8185, 0.9985], ["S", 0.818, 0.8216, 0.1178], ["Mo", 0.3186, 0.4875, 0.0604], ["S", 0.9837, 0.154, 0.9978], ["S", 0.9812, 0.1499, 0.1181], ["Mo", 0.4856, 0.8202, 0.0607], ["S", 0.1479, 0.4846, 0.0019], ["S", 0.1501, 0.4839, 0.1212], ["Mo", 0.4858, 0.3212, 0.0587], ["S", 0.1516, 0.9853, 0.9986], ["S", 0.1512, 0.9885, 0.1194], ["Mo", 0.6512, 0.6528, 0.0599], ["S", 0.3187, 0.3221, 0.9985], ["S", 0.3191, 0.3195, 0.1185], ["Mo", 0.8165, 0.987, 0.0579], ["S", 0.4872, 0.654, 0.001], ["S", 0.4861, 0.6533, 0.121], ["Mo", 0.6519, 0.1535, 0.0598], ["S", 0.3177, 0.8195, 0.0011], ["S", 0.319, 0.8209, 0.1216], ["Mo", 0.8187, 0.4873, 0.06], ["S", 0.4842, 0.1522, 0.9992], ["S", 0.4848, 0.1554, 0.1194], ["Mo", 0.9854, 0.8193, 0.0592], ["S", 0.6526, 0.4881, 0.9989], ["S", 0.6509, 0.4875, 0.12], ["Mo", 0.9818, 0.3182, 0.0601], ["S", 0.6487, 0.9861, 0.999], ["S", 0.6539, 0.988, 0.12], ["La", 0.9669, 0.5523, 0.3319], ["La", 0.1555, 0.4651, 0.5933], ["La", 0.2406, 0.1588, 0.6601], ["O", 0.7515, 0.6126, 0.6395], ["O", 0.0495, 0.8184, 0.5414], ["N", 0.5562, 0.6185, 0.5436], ["O", 0.166, 0.9794, 0.4408], ["La", 0.3003, 0.9675, 0.7709], ["La", 0.8409, 0.0932, 0.578], ["O", 0.5993, 0.6814, 0.7207], ["O", 0.6067, 0.3444, 0.2395], ["La", 0.7613, 0.3642, 0.4594], ["La", 0.7532, 0.0276, 0.4509], ["La", 0.1093, 0.381, 0.4564], ["O", 0.4036, 0.6201, 0.8074], ["O", 0.9474, 0.3019, 0.6318], ["La", 0.7053, 0.9157, 0.314], ["O", 0.2586, 0.3468, 0.8353], ["O", 0.1887, 0.3021, 0.5302], ["N", 0.3859, 0.4968, 0.4365], ["La", 0.0477, 0.6479, 0.7128], ["O", 0.6644, 0.1589, 0.4031], ["N", 0.2061, 0.9148, 0.6867], ["O", 0.5126, 0.8432, 0.431], ["La", 0.7279, 0.6643, 0.4064], ["La", 0.9305, 0.7569, 0.836], ["O", 0.8797, 0.9532, 0.5132], ["La", 0.1243, 0.0531, 0.5199], ["La", 0.0601, 0.9822, 0.3635], ["La", 0.5557, 0.9377, 0.6704], ["La", 0.4511, 0.508, 0.8753], ["La", 0.8037, 0.725, 0.5515], ["O", 0.7059, 0.8648, 0.6249], ["O", 0.8752, 0.3122, 0.3044], ["La", 0.4374, 0.393, 0.5139], ["La", 0.916, 0.2584, 0.7218], ["O", 0.0145, 0.0369, 0.6212], ["O", 0.829, 0.6125, 0.4767], ["N", 0.1305, 0.1879, 0.2218], ["La", 0.7949, 0.4119, 0.62], ["La", 0.3074, 0.4335, 0.7439], ["La", 0.3402, 0.1867, 0.2442], ["O", 0.464, 0.0447, 0.2383], ["La", 0.6369, 0.211, 0.3158], ["O", 0.3371, 0.9036, 0.5081], ["O", 0.185, 0.5874, 0.5097], ["O", 0.3769, 0.7345, 0.6136], ["La", 0.3763, 0.6614, 0.3733], ["La", 0.6178, 0.8234, 0.79], ["O", 0.4784, 0.24, 0.4575], ["La", 0.4392, 0.7447, 0.5132], ["O", 0.9532, 0.5593, 0.8724], ["O", 0.8896, 0.7137, 0.7483], ["O", 0.5833, 0.6767, 0.3383], ["La", 0.2141, 0.8284, 0.5975], ["O", 0.3827, 0.3831, 0.2915], ["O", 0.7279, 0.7999, 0.2456], ["O", 0.643, 0.1433, 0.625], ["O", 0.6529, 0.3664, 0.547], ["O", 0.9876, 0.4931, 0.4173], ["O", 0.3153, 0.1078, 0.5813], ["O", 0.1351, 0.9792, 0.8263], ["La", 0.149, 0.5487, 0.8334], ["O", 0.8931, 0.653, 0.255], ["O", 0.4879, 0.929, 0.7556], ["O", 0.097, 0.1931, 0.7375], ["La", 0.8686, 0.8766, 0.6852], ["La", 0.5193, 0.1202, 0.5463], ["O", 0.8224, 0.9051, 0.3912], ["La", 0.2878, 0.8462, 0.2893], ["La", 0.5247, 0.6167, 0.6332], ["O", 0.1875, 0.5768, 0.3065], ["N", 0.8773, 0.2523, 0.4977], ["O", 0.1467, 0.7362, 0.7946], ["O", 0.8397, 0.9104, 0.8288], ["O", 0.6737, 0.4523, 0.3515], ["O", 0.9462, 0.7334, 0.3749], ["O", 0.298, 0.416, 0.6471], ["La", 0.0528, 0.1276, 0.8262], ["La", 0.965, 0.9318, 0.2261], ["La", 0.6665, 0.5032, 0.7424], ["O", 0.043, 0.5974, 0.6214], ["La", 0.09, 0.3028, 0.2931], ["La", 0.396, 0.3278, 0.3793], ["O", 0.9431, 0.0463, 0.2977], ["O", 0.6236, 0.9814, 0.5292], ["O", 0.6509, 0.5778, 0.8266], ["La", 0.6287, 0.5655, 0.2695], ["O", 0.4982, 0.9202, 0.3253], ["N", 0.3272, 0.6354, 0.9035], ["O", 0.1541, 0.9557, 0.2753], ["O", 0.9447, 0.2897, 0.8211], ["O", 0.7677, 0.005, 0.7198], ["O", 0.2368, 0.7894, 0.38], ["O", 0.1438, 0.2407, 0.377], ["O", 0.4355, 0.3169, 0.7225], ["O", 0.1215, 0.4843, 0.7402], ["La", 0.4093, 0.0029, 0.4178], ["O", 0.3888, 0.1246, 0.3382], ["O", 0.8216, 0.42, 0.7121], ["La", 0.0849, 0.7248, 0.4599], ["H", 0.4995, 0.038, 0.205], ["H", 0.6479, 0.3313, 0.2085], ["H", 0.1542, 0.2506, 0.19], ["H", 0.9004, 0.6142, 0.2223], ["H", 0.87, 0.2846, 0.8421], ["H", 0.9087, 0.5116, 0.904], ["H", 0.2855, 0.6162, 0.9396], ["H", 0.3884, 0.742, 0.9025]]}, "structure_after_r2scan": {"lattice_angstrom": [[11.0, 0.0, 0.0], [-5.5, 9.526, 0.0], [0.0, 0.0, 25.795]], "sites_fractional": [["Mo", 0.1483, 0.6872, 0.0538], ["S", 0.8138, 0.3535, 0.9944], ["S", 0.8144, 0.3535, 0.1154], ["Mo", 0.3136, 0.0196, 0.0543], ["S", 0.9807, 0.6876, 0.9942], ["S", 0.9825, 0.6873, 0.115], ["Mo", 0.1461, 0.186, 0.0543], ["S", 0.8143, 0.8533, 0.9947], ["S", 0.8158, 0.856, 0.1149], ["Mo", 0.3156, 0.5218, 0.0545], ["S", 0.9807, 0.1868, 0.9935], ["S", 0.9812, 0.1872, 0.115], ["Mo", 0.4813, 0.853, 0.0545], ["S", 0.146, 0.5178, 0.9944], ["S", 0.1478, 0.5205, 0.1148], ["Mo", 0.4826, 0.3544, 0.0546], ["S", 0.1473, 0.0202, 0.9937], ["S", 0.1487, 0.0213, 0.115], ["Mo", 0.6486, 0.6866, 0.0561], ["S", 0.3148, 0.3537, 0.9943], ["S", 0.3151, 0.3543, 0.1142], ["Mo", 0.8155, 0.0222, 0.0544], ["S", 0.4856, 0.6872, 0.9952], ["S", 0.4807, 0.6872, 0.1157], ["Mo", 0.6477, 0.1874, 0.0547], ["S", 0.3156, 0.8552, 0.994], ["S", 0.3136, 0.8521, 0.1142], ["Mo", 0.8143, 0.5202, 0.0549], ["S", 0.4813, 0.1873, 0.9942], ["S", 0.4797, 0.1865, 0.1148], ["Mo", 0.9826, 0.8546, 0.0545], ["S", 0.6486, 0.5216, 0.9945], ["S", 0.6483, 0.5195, 0.1161], ["Mo", 0.9801, 0.3524, 0.0545], ["S", 0.648, 0.0209, 0.9942], ["S", 0.6476, 0.0204, 0.1151], ["La", 0.9789, 0.547, 0.3338], ["La", 0.1623, 0.4564, 0.5973], ["La", 0.2436, 0.1465, 0.6657], ["O", 0.7595, 0.6071, 0.6423], ["O", 0.0541, 0.8062, 0.5439], ["N", 0.5587, 0.6068, 0.5431], ["O", 0.1749, 0.9766, 0.4425], ["La", 0.3036, 0.9522, 0.7773], ["La", 0.8473, 0.0815, 0.5816], ["O", 0.5867, 0.6569, 0.7232], ["O", 0.6012, 0.3172, 0.2382], ["La", 0.7634, 0.3572, 0.4622], ["La", 0.7587, 0.0163, 0.4521], ["La", 0.112, 0.3704, 0.4608], ["O", 0.4034, 0.6128, 0.8101], ["O", 0.9523, 0.292, 0.635], ["La", 0.707, 0.8967, 0.3153], ["O", 0.2389, 0.3506, 0.8439], ["O", 0.1877, 0.2903, 0.5346], ["N", 0.3714, 0.484, 0.4415], ["La", 0.0446, 0.6366, 0.7174], ["O", 0.6676, 0.1506, 0.4067], ["N", 0.2139, 0.9024, 0.6917], ["O", 0.5208, 0.833, 0.4282], ["La", 0.7351, 0.6559, 0.4088], ["La", 0.9344, 0.7479, 0.8399], ["O", 0.885, 0.9443, 0.5148], ["La", 0.1305, 0.0428, 0.5242], ["La", 0.0663, 0.9711, 0.3648], ["La", 0.5567, 0.9245, 0.6758], ["La", 0.4439, 0.5115, 0.8785], ["La", 0.8103, 0.7169, 0.5538], ["O", 0.7075, 0.855, 0.6277], ["O", 0.8861, 0.3067, 0.3053], ["La", 0.4377, 0.3777, 0.5193], ["La", 0.9142, 0.244, 0.7247], ["O", 0.0186, 0.0193, 0.6233], ["O", 0.8342, 0.6027, 0.4791], ["N", 0.127, 0.1656, 0.2161], ["La", 0.8017, 0.4032, 0.6232], ["La", 0.3098, 0.4301, 0.7467], ["La", 0.337, 0.1663, 0.2473], ["O", 0.4009, 0.9966, 0.2169], ["La", 0.6485, 0.2071, 0.3204], ["O", 0.3426, 0.8969, 0.5091], ["O", 0.188, 0.5797, 0.5133], ["O", 0.3817, 0.7236, 0.615], ["La", 0.373, 0.6424, 0.3755], ["La", 0.6269, 0.8109, 0.7934], ["O", 0.4852, 0.2448, 0.4565], ["La", 0.4422, 0.7352, 0.5136], ["O", 0.9346, 0.5367, 0.8751], ["O", 0.8851, 0.7037, 0.7528], ["O", 0.5795, 0.6553, 0.3412], ["La", 0.218, 0.8168, 0.6013], ["O", 0.3857, 0.3697, 0.2908], ["O", 0.7295, 0.7769, 0.2465], ["O", 0.6495, 0.1299, 0.6289], ["O", 0.656, 0.3542, 0.5499], ["O", 0.9955, 0.4842, 0.4193], ["O", 0.3221, 0.1026, 0.5852], ["O", 0.1396, 0.9712, 0.8318], ["La", 0.1303, 0.5223, 0.8377], ["O", 0.8947, 0.6307, 0.253], ["O", 0.495, 0.9195, 0.7618], ["O", 0.0994, 0.1838, 0.7391], ["La", 0.8722, 0.8619, 0.6876], ["La", 0.5256, 0.1084, 0.5516], ["O", 0.8279, 0.8945, 0.3923], ["La", 0.2965, 0.8381, 0.2902], ["La", 0.5313, 0.6084, 0.6342], ["O", 0.1953, 0.5683, 0.3056], ["N", 0.8819, 0.2435, 0.5007], ["O", 0.1389, 0.7208, 0.8003], ["O", 0.8441, 0.9021, 0.8363], ["O", 0.6819, 0.4432, 0.3525], ["O", 0.9525, 0.7231, 0.3777], ["O", 0.3074, 0.4062, 0.6501], ["La", 0.0536, 0.1179, 0.8276], ["La", 0.9649, 0.9073, 0.2268], ["La", 0.6625, 0.4876, 0.7479], ["O", 0.0481, 0.5887, 0.6258], ["La", 0.0885, 0.2868, 0.293], ["La", 0.3969, 0.3186, 0.3806], ["O", 0.9438, 0.029, 0.2958], ["O", 0.63, 0.9733, 0.5292], ["O", 0.6438, 0.5718, 0.8314], ["La", 0.6318, 0.5436, 0.2731], ["O", 0.5283, 0.9498, 0.3112], ["N", 0.3322, 0.6646, 0.8997], ["O", 0.1496, 0.9338, 0.2779], ["O", 0.9289, 0.2643, 0.8243], ["O", 0.7694, 0.9873, 0.7245], ["O", 0.2503, 0.7837, 0.3805], ["O", 0.1477, 0.233, 0.3745], ["O", 0.4307, 0.3023, 0.7316], ["O", 0.1153, 0.47, 0.746], ["La", 0.4121, 0.9978, 0.4216], ["O", 0.3872, 0.1152, 0.339], ["O", 0.8181, 0.407, 0.7149], ["La", 0.0898, 0.715, 0.4627], ["H", 0.487, 0.0066, 0.2036], ["H", 0.648, 0.3095, 0.2078], ["H", 0.1738, 0.245, 0.1894], ["H", 0.902, 0.5816, 0.2232], ["H", 0.8455, 0.2438, 0.8433], ["H", 0.8664, 0.4712, 0.8991], ["H", 0.3047, 0.6988, 0.9317], ["H", 0.3825, 0.7513, 0.8766]]}, "definitions": "The barrier for holes is the channel's valence edge less the insulator's, and that for electrons is the insulator's conduction edge less the channel's. By our own rule, the glass's valence edge passes over one filled level for every 20 anions, which in oxides usually puts it 0.2 to 0.7 eV under the highest, and with nitrogen can put it further. Its conduction edge passes over up to as many empty levels that are spread over fewer than ten atoms.", "notes_on_the_results": {"why_null": "Most of this design's stacks have no gap, so charge can cross their interfaces and pin the line-up. The mean barriers are left null, as are those of each stack with no gap."}, "run_times": ["r²SCAN and HSE06 on the channel in our DFT code, 2 runs (3 to 12 atoms): 8 to 30 s each on 16 vCPUs (AMD EPYC, Intel Xeon).", "melt, quench and vibrations of the glass with PET-MAD, 6 runs (90 atoms): 1,530 to 3,086 s each on 4 vCPUs (AMD EPYC).", "r²SCAN relaxation of the glass in our DFT code, 6 runs (90 atoms): 169 to 448 s each on 16 vCPUs (AMD EPYC, Intel Xeon).", "levels of the glass in our DFT code, once with HSE06 and twice with dielectric-dependent PBE0, 6 runs (90 atoms): 265 to 980 s each on 16 vCPUs (AMD EPYC, Intel Xeon).", "melt and quench of the film with PET-MAD, 16 runs (109 atoms): 1,573 to 3,059 s each on 4 vCPUs (AMD EPYC).", "relaxation of the sheet on the film with PET-MAD and D3, 16 runs (145 atoms): 234 to 602 s each on 4 vCPUs (AMD EPYC).", "r²SCAN+rVV10 relaxation of the stack in our DFT code, 16 runs (145 atoms): 86 to 331 s each on 16 vCPUs (AMD EPYC, Intel Xeon)."]}